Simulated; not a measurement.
{"formula": "C10H6Cl2N2O2", "space_group": "P2_1/c", "property": "refractive index and optical absorption", "method": {"name": "r²SCAN+rVV10 by independent particles, moved to HSE06's gap, without excitons, local fields, phonons or spin–orbit coupling", "program": "dft", "known_error": "In our tests on three crystals of molecules or rare-gas atoms the refractive index was 6 to 9% too high, partly because their relaxed cells are denser than the measured ones."}, "notes": ["Local fields, which are strong in a molecule or a molecular ion, would lower the index most along its bonds, and can halve the birefringence, though they hardly changed a carbonate's.", "The onsets rest on HSE06's gap, which is too narrow in such crystals, and leave out excitons, which lower a real edge and so take back much of that error, or reverse it. In our two tests, that gap lay 0.3 and 0.4 eV above the measured edge of absorption.", "Coordinates of k are in the reciprocal axes of the conventional cell.", "The remaining notes are on the crystal's structure and ground state.", "In a crystal of molecules, the gap in r²SCAN+rVV10 was typically 35 to 45% narrower than by G₀W₀ in our tests."], "structure": {"cell": {"a": 7.307, "b": 4.299, "c": 17.204, "beta": 113.64}, "sites": [["C", "4e", 0.0141, 0.098, 0.078], ["C", "4e", 0.1381, 0.7, 0.4986], ["C", "4e", 0.1602, 0.6119, 0.5789], ["C", "4e", 0.1699, 0.5873, 0.8908], ["C", "4e", 0.2682, 0.108, 0.3487], ["H", "4e", 0.1598, 0.2138, 0.2911], ["H", "4e", 0.2766, 0.6966, 0.6367], ["H", "4e", 0.3651, 0.2194, 0.8918], ["O", "4e", 0.2565, 0.5989, 0.9775], ["N", "4e", 0.0127, 0.7413, 0.3552], ["Cl", "4e", 0.4255, 0.6326, 0.8142]], "relaxed_in": "r²SCAN+rVV10", "starting_structure": "a measured one from the Crystallography Open Database"}, "values": {"refractive_index_at_long_wavelengths": 1.84, "electronic_permittivity": 3.4, "refractive_index_at_589_nm": 1.92, "refractive_index_at_589_nm_by_polarisation": {"at 50° from a": 1.8, "along b": 1.81, "at 27° from c": 2.12}, "birefringence_at_long_wavelengths": 0.255, "birefringence_at_589_nm": 0.32, "abbe_number": 14, "onset_of_direct_absorption_at_1_per_μm_eV": 3.98, "onset_above_band_gap_eV": 0.55, "onset_of_direct_absorption_at_10_per_μm_eV": 3.98, "direct_absorption_at_589_nm_per_μm": 0, "efficiency_of_an_ideal_solar_cell_0.5_μm_thick_by_direct_absorption_percent": 0.0}, "ground_state": {"method": "r²SCAN+rVV10", "program": "dft", "energy_above_hull_meV_per_atom": 312, "magnetic_order": "none"}, "notes_on_the_results": {"notes": ["Every transition is moved up by 0.72 eV, which makes the least direct gap 3.98 eV, as in HSE06. The band gap in HSE06 is 3.43 eV, and without phonons nothing is absorbed between the two.", "The transition across r²SCAN+rVV10's least direct gap, at a point near k = (0.49, 0.36, 0.01), is allowed: its Kane energy 2|p|²/m is 2.14 eV, as a mean over polarisations. That is summed over the 2 transitions within about 0.03 eV of the lowest. Another strong transition lies only 0.07 eV higher, and isn't counted.", "Some polarisation reaches 1 per μm at 3.98 eV, and at 4.08 eV all of them do, a spread of 0.10 eV. The first polarisation lies at 23° from a and the last at 47° from c, 90° apart.", "Up to 11 eV, the mean ε₂, smoothed by 0.1 eV, has 5 peaks, of which the lowest in energy and the most prominent are 9.1 at 4.1 eV, 2.8 at 6.7 eV, 1.7 at 7.4 eV and 2.4 at 8.8 eV."]}, "run_times": {"this_property": ["HSE06 single point with band energies (44 atoms, 24 k-points, bands at 5 k-points): 29 s on 32 vCPUs (AMD EPYC).", "r²SCAN+rVV10 single point with independent-particle optics (44 atoms, 32 k-points, 197 bands, k·p interpolation between the k-points): 21 s on 16 vCPUs (AMD EPYC).", "r²SCAN+rVV10 single point with independent-particle optics (44 atoms, 32 k-points, 1 k-point for the optics, 64 empty bands): 21 s on 16 vCPUs (AMD EPYC).", "Together these used 27 vCPU-minutes."]}}